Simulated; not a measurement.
{"material": "amorphous Co₅₆B₃₁W₁₃", "nominal_atomic_percent": {"B": 31.0, "Co": 56.0, "W": 13.0}, "how_its_cells_were_made": "The learned potential PET-OMat-S 1.0 cooled 4 melts of about 100 atoms (starting temperature 3400 to 4200 K) at 93 to 110 K/ps, with its pressure corrected to DFT's, to 45% of their starting temperature, and then to 300 K in a few ps. VASP, in r²SCAN at one k-point, with collinear spin from a ferromagnetic start, then relaxed each glass's atoms and volume at 0 K. So fast a quench leaves more disorder than a real glass has, and the composition may really crystallise or unmix.", "cell": "Number 2 of 4. One cell's values scatter about the glass's.", "atoms_in_the_cell": {"B": 31, "Co": 57, "W": 13}, "structure": {"method": "A learned potential's quench, relaxed in r²SCAN by VASP.", "cubic_cell_side_angstrom": 9.966, "positions_angstrom": {"B": [[8.51, 9.25, 0.02], [7.24, 1.21, 7.18], [0.24, 2.5, 8.11], [4.2, 0.03, 1.32], [5.15, 1.37, 3.82], [9.74, 6.48, 9.27], [3.93, 1.66, 8.45], [1.67, 2.59, 6.94], [5.43, 7.45, 6.8], [9.08, 4.22, 2.16], [0.07, 9.76, 7.45], [9.03, 1.25, 7.44], [7.1, 9.38, 9.04], [7.64, 7.8, 6.73], [6.16, 2.25, 0.31], [1.04, 4.27, 4.53], [3.9, 9.87, 8.14], [6.84, 6.62, 0.93], [2.73, 3.8, 3.38], [9.93, 2.67, 4.56], [0.84, 1.29, 3.7], [1.89, 2.03, 0.73], [6.21, 5.09, 1.57], [3.75, 1.16, 4.9], [6.87, 4.76, 7.93], [1.97, 6.99, 1.67], [5.0, 4.78, 5.59], [0.76, 1.3, 1.88], [6.97, 6.61, 4.09], [3.5, 6.95, 2.69], [7.6, 0.24, 2.23]], "Co": [[8.67, 7.3, 5.01], [5.58, 1.25, 5.85], [2.47, 7.54, 4.33], [8.2, 2.05, 5.52], [5.76, 1.16, 1.96], [8.98, 8.26, 8.32], [6.21, 9.34, 7.36], [0.76, 5.98, 5.38], [9.51, 9.6, 4.09], [6.72, 2.64, 3.87], [0.1, 3.62, 6.37], [2.14, 2.51, 8.81], [2.26, 4.04, 0.99], [7.78, 1.12, 0.45], [5.34, 0.45, 9.48], [0.93, 8.06, 0.19], [6.5, 3.61, 6.21], [6.08, 4.84, 3.83], [7.74, 8.24, 2.97], [6.72, 6.02, 6.02], [5.81, 2.37, 8.13], [3.97, 3.2, 6.78], [7.05, 0.35, 4.1], [8.39, 9.61, 6.24], [4.31, 4.44, 2.14], [4.43, 3.15, 4.4], [7.95, 5.84, 2.45], [5.52, 6.84, 2.53], [5.92, 4.12, 9.64], [2.91, 1.06, 6.81], [8.24, 3.08, 8.07], [1.92, 5.57, 3.04], [2.84, 0.34, 9.91], [3.63, 8.03, 1.0], [0.44, 1.13, 5.9], [3.05, 5.04, 5.06], [9.48, 9.58, 1.71], [0.46, 4.51, 8.76], [4.9, 6.16, 0.22], [2.08, 2.59, 4.96], [2.16, 4.66, 7.19], [0.96, 6.79, 7.75], [8.85, 1.76, 2.88], [2.01, 8.92, 8.04], [2.14, 0.03, 4.59], [7.22, 3.34, 1.72], [4.15, 2.38, 0.42], [3.69, 4.25, 9.08], [8.68, 7.43, 0.77], [0.8, 3.26, 2.84], [3.0, 6.86, 6.69], [4.37, 7.98, 8.58], [4.71, 6.71, 4.77], [0.44, 5.61, 1.15], [0.17, 7.42, 2.95], [4.84, 5.54, 7.55], [6.39, 8.34, 5.1]], "W": [[1.91, 9.26, 2.3], [2.54, 6.3, 9.42], [6.75, 7.03, 8.68], [9.72, 2.87, 0.5], [8.62, 4.58, 4.46], [3.07, 1.67, 2.61], [3.94, 8.96, 6.05], [0.39, 0.52, 9.45], [0.82, 8.42, 5.91], [8.83, 5.68, 7.18], [6.21, 8.72, 1.02], [8.15, 5.0, 9.94], [4.52, 9.17, 3.44]]}}, "density": {"method": "The volume that VASP's r²SCAN gave after the learned potential's quench.", "known_error": "Against 31 measured amorphous metals it was 3% high on average, and its root-mean-square error in a change was 9%.", "g_per_cm3": 10.2}}